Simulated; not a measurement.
{"formula": "C8H14NO7V", "space_group": "P-1", "property": "spin–orbit splittings at the band edges", "method": {"name": "r²SCAN with spin–orbit coupling", "program": "dft", "known_error": "In our tests on 11 semiconductors with no atom heavier than tellurium, r²SCAN's split-off energies were typically 5% under the measured ones (in Carrier and Wei, arXiv:cond-mat/0403409), while its gaps are usually too narrow, and its spin splittings have had only one test against measurement (Sakano et al., arXiv:1205.3005)."}, "notes": ["The bands, and so the gap, were made self-consistent with spin–orbit coupling, with no atom moved.", "The crystal has an inversion, which with time reversal keeps every level twofold, so no band's spins are split.", "Coordinates of k are in the reciprocal axes of the conventional cell.", "The remaining notes are on the crystal's structure and ground state.", "In a crystal of molecules, the gap in r²SCAN+rVV10 was typically 35 to 45% narrower than by G₀W₀ in our tests."], "structure": {"cell": {"a": 7.443, "b": 9.104, "c": 9.796, "alpha": 65.41, "beta": 86.38, "gamma": 67.34}, "sites": [["N", "2i", 0.1354, 0.2448, 0.338], ["H", "2i", -0.0106, 0.7768, 0.4584], ["H", "2i", 0.0471, 0.6631, 0.8608], ["H", "2i", 0.0434, 0.4882, 0.1489], ["H", "2i", 0.072, 0.5601, 0.6055], ["H", "2i", 0.0689, 0.0411, 0.3354], ["H", "2i", 0.1566, 0.7142, 0.616], ["H", "2i", 0.1542, 0.8214, 0.0625], ["H", "2i", 0.2044, 0.3054, 0.1146], ["H", "2i", 0.2584, 0.4059, 0.3661], ["H", "2i", 0.2315, -0.0207, 0.4954], ["H", "2i", 0.3481, 0.1844, 0.506], ["H", "2i", 0.3182, 0.0144, 0.3149], ["H", "2i", 0.4243, 0.233, 0.321], ["H", "2i", 0.4654, 0.5572, 0.1387], ["V", "2i", 0.282, 0.175, 0.8441], ["C", "2i", 0.0337, 0.6976, 0.5791], ["C", "2i", 0.0797, 0.3519, 0.1718], ["C", "2i", 0.1928, 0.0555, 0.3736], ["C", "2i", 0.3046, 0.2688, 0.3862], ["C", "2i", 0.2901, 0.8385, 0.0255], ["C", "2i", 0.3105, 0.8501, 0.8653], ["C", "2i", 0.4448, 0.6851, 0.29], ["C", "2i", 0.4644, 0.6795, 0.1345], ["O", "2i", 0.056, 0.2912, 0.7837], ["O", "2i", 0.2927, 0.9923, 0.0238], ["O", "2i", 0.3081, 0.7365, 0.8309], ["O", "2i", 0.3285, 0.644, 0.3731], ["O", "2i", 0.3325, 0.9926, 0.7719], ["O", "2i", 0.3606, 0.3019, 0.9098], ["O", "2i", 0.4375, 0.2487, 0.6864]], "relaxed_in": "r²SCAN+rVV10", "starting_structure": "a measured one from the Crystallography Open Database"}, "values": {"r²SCAN_gap_without_the_coupling_eV": 2.31, "r²SCAN_gap_with_the_coupling_eV": 2.31, "valence_top_at": "zone-boundary point k = (0.5, 0, 0)", "conduction_bottom_at": "zone-boundary point k = (0.5, 0.5, 0.5)", "valence_spin_splitting_meV": 0, "valence_spin_splitting_coefficient_α_eV_Å": 0, "conduction_spin_splitting_meV": 0, "conduction_spin_splitting_coefficient_α_eV_Å": 0}, "ground_state": {"method": "r²SCAN+rVV10", "program": "dft", "energy_above_hull_meV_per_atom": 175, "magnetic_order": "none"}, "notes_on_the_results": {"notes": ["Without the coupling, neither edge is a threefold level that lies clear of the other bands, so no split-off energy is given.", "The remaining notes are on the crystal's structure and ground state.", "Its volume ends 5% smaller than in the measured structure from which it began. The calculation leaves out thermal and zero-point expansion."]}, "run_times": {"this_property": ["r²SCAN single point, 2 runs (62 atoms): 6 s (3×3×3 k-mesh) and 14 s (80 k-points) on 16 vCPUs (AMD EPYC).", "r²SCAN single point with band energies, 2 runs (62 atoms, 3×3×3 k-mesh): 19 s (bands at 108 k-points) and 45 s (bands at 47 k-points) on 16 vCPUs.", "r²SCAN+SOC single point with band energies (62 atoms, 3×3×3 k-mesh, with a search for the band edges over many further k-points): 68 s on 16 vCPUs (Intel Xeon).", "Together these used 41 vCPU-minutes."]}}